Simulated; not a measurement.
{"formula": "BaO", "space_group": "Fm-3m", "property": "an insulator's gap by self-consistent GW, with excitons in the screening", "method": {"name": "QSGW with the vertex, starting from the crystal as relaxed in r²SCAN", "program": "VASP 6.6.1; our DFT code", "as_run": ["QSGW with the vertex, by VASP on top of our DFT code's G₀W₀, on the structure that r²SCAN relaxed in our DFT code, without spin–orbit coupling or phonons. Starting from HSE06, the levels and orbitals are iterated in both G and the screening, first plainly and then with the attraction between electrons and holes in the screening."], "by_quantity": ["band gap, least direct gap: QSGW with the vertex"], "in_general": "Quasiparticle self-consistent GW, with a vertex that adds the attraction between electrons and holes to its screening, and so removes most of plain QSGW's excess. A like method missed measured gaps by 0.3 eV on average over 101 crystals (Großmann and colleagues, 2025). Spin–orbit coupling and phonons, which both narrow gaps, are left out. Our DFT code calculates the first step and VASP the further cycles. Our own scripts extrapolate the first step in plane waves and k-points, add the cycles' change, corrected for their coarse mesh, and interpolate onto denser bands.", "caveats": ["The vertex's step is from 27 k-points, with 8 filled bands and 46 empty ones. The numerical error is about ±0.18 eV, its largest part from the vertex's bands and cycles."]}, "notes": ["QSGW with the vertex, by VASP on top of our DFT code's G₀W₀, on the structure that r²SCAN relaxed in our DFT code, without spin–orbit coupling or phonons. Starting from HSE06, the levels and orbitals are iterated in both G and the screening, first plainly and then with the attraction between electrons and holes in the screening.", "The attraction between electrons and holes makes the electrons screen more strongly, and that is what narrows the gap."], "structure": {"cell": {"a": 5.544}, "sites": [["Ba", "4a", 0, 0, 0], ["O", "4b", 0.5, 0.5, 0.5]], "relaxed_in": "r²SCAN", "starting_structure": "a measured one from the Crystallography Open Database"}, "values": {"band_gap_by_QSGW_with_the_vertex_in_eV": 4.71, "least_direct_gap_by_QSGW_with_the_vertex_in_eV": 4.71}, "notes_on_the_results": {"notes": ["Band gap by QSGW with the vertex: 4.71 eV, direct, at X.", "Between the two edge states HSE06 gives a gap of 3.32 eV, one step of GW from it gives 4.30, QSGW gives 5.37 and QSGW with the vertex gives 4.71."], "on_the_method": {"uncertainty_of_the_calculation": {"band gap": "0.18 eV"}}}, "run_times": {"this_calculation": ["Our DFT code, G₀W₀@HSE06 quasiparticle energies with their ground state, 2 runs (2 atoms, 105 bands, 100 eV screening cutoff): 25 s (128 k-points) and 2.0 min (4×4×4 k-mesh) on 4 vCPUs (Intel Xeon).", "Our DFT code, G₀W₀@r²SCAN quasiparticle energies with their ground state, 4 runs (2 atoms, 2×2×2 k-mesh): from 2 s (105 bands, 100 eV screening cutoff) to 92 s (1,430 bands, 600 eV screening cutoff) on 4 vCPUs (Intel Xeon), summing to 2.2 min.", "Our DFT code, r²SCAN single point with band energies, 2 runs (2 atoms, 6×6×6 k-mesh): 1 s (bands at 9 k-points) and 1 s (bands at 3 k-points) on 4 vCPUs (Intel Xeon)."]}}